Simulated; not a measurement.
{"formula": "Y6SiS5", "space_group": "C2/m", "property": "optical response and colour of a metal", "method": {"name": "r²SCAN", "program": "dft", "known_error": "In our tests on 21 metals, its reflectance near 633 nm missed the measured one by 4 percentage points in the median, but by 19 to 28 in copper, TiN and AuAl₂, and in an earlier test by 38 in VN."}, "notes": ["The spectrum is that of independent particles, without local fields or spin–orbit coupling. The free electrons' damping isn't calculated, but taken as 0.1 eV. The transitions between bands are smeared by 0.1 eV, and their lifetimes, which would smooth peaks and dips, are left out.", "A reflectance is a flat surface's at normal incidence, and the colour is that of its mirror reflection in daylight. They and ε are means over polarisations. The film is free-standing and has that mean ε, and the sunlight is AM1.5G. The sphere is far smaller than the wavelength, and a value for a range is a mean over photon energy. The dip is the lowest clear local minimum from 390 to 750 nm, and its place is only rough.", "The lowest plasmon is taken as the first energy at which ε₁ rises through zero with an ε₂ under 2, or under 5 if that zero is sharp. The strongest peak of energy loss can lie far higher."], "structure": {"cell": {"a": 6.848, "b": 11.868, "c": 6.848, "beta": 109.44}, "sites": [["Y", "4i", 0.2467, 0, 0.7535], ["Y", "8j", 0.2466, 0.1644, 0.2472], ["Si", "2a", 0, 0, 0], ["S", "2d", 0, 0.5, 0.5], ["S", "4g", 0, 0.3333, 0], ["S", "4h", 0, 0.1679, 0.5]], "relaxed_in": "r²SCAN", "starting_structure": "a calculated one from the Alexandria database"}, "values": {"unscreened_plasma_energy_of_free_electrons_eV": 4.85, "least_unscreened_plasma_energy_over_polarisations_eV": 4.68, "polarisation_of_plasmon_and_onset": "none, as they are those of the mean ε", "lowest_plasmon_eV": 1.97, "interband_onset_eV": null, "width_of_clear_window_above_plasmon_eV": 0.0, "reflectance_percent": {"450 nm": 21, "550 nm": 19, "633 nm": 22, "650 nm": 34}, "permittivity_at_633_nm": {"ε1": -0.15, "ε2": 1.8}, "dip_in_reflectance": {"wavelength_nm": 600, "reflectance_percent": 14}, "interband_ε2": {"0.5 eV": 36, "0.75 eV": 9.2, "1 eV": 3.6, "1.25 eV": 1.9, "1.5 eV": 1.2, "2 eV": 1.7, "3 eV": 4.7, "5 eV": 4.5}, "plasmonic_quality_−ε1/ε2_at_633_nm": 0.08, "colour_CIELAB": {"L*": 51, "a*": -1, "b*": -5, "C*": 5}, "sunlight_absorbed_by_an_opaque_piece_percent": 42, "daylight_through_a_10_nm_film_percent": 70, "width_of_hyperbolic_range_eV": 0.0, "absorption_of_a_small_sphere_in_water_um2_per_um3": {"400 to 700 nm": 26, "700 to 1350 nm": 22}, "mean_interband_ε2_from_800_to_2500_nm": 7.2}, "ground_state": {"method": "r²SCAN", "program": "dft", "energy_above_hull_meV_per_atom": 0, "magnetic_order": "none"}, "notes_on_the_results": {"notes": ["The free electrons' plasma energy is 4.85 eV (5.0 at 42° from c, 4.8 along b and 4.7 at 23° from a). With the transitions between bands, the lowest plasmon lies at 1.97 eV, where the mean ε₁ rises through zero and ε₂, with the free electrons' part, is 1.9.", "Up to 8 eV, the mean ε₂ of the transitions between bands has a local peak of 5.0 at 3.2 eV. It is already over 1 at 0.3 eV, the lowest energy that is looked at, so no onset is given. It is over 1 at the plasmon, so no clear window, in which it would stay under 1, opens there.", "Between 0.5 and 5 eV, a small sphere of it in water absorbs with its most prominent peak at 1.74 eV, where its cross-section for each volume is 125 μm² per μm³ and ε is −3.7 + 1.4i for the polarisation that absorbs most. The sphere's plasmon needs ε₁ near −3.5 and a small ε₂."]}, "run_times": {"this_property": ["r²SCAN single point with independent-particle optics (12 atoms, 294 k-points, 158 bands, k·p interpolation between the k-points): 58 s on 16 vCPUs (AMD EPYC)."]}}